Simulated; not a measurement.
{"material": "amorphous Sn₄₉Al₄₀In₁₁ oxide", "nominal_atomic_percent": {"Al": 14.57, "In": 4.01, "O": 63.57, "Sn": 17.85}, "how_its_cells_were_made": "The learned potential PET-MAD-S 1.6 cooled 6 melts of about 98 atoms (starting temperature 3300 to 3800 K) at 72 to 85 K/ps, with its pressure corrected to DFT's, to 45% of their starting temperature, and then to 300 K in a few ps. VASP, in r²SCAN+rVV10 without spin, then relaxed each glass's atoms and volume at 0 K. Springs kept the hot anions from pairing. So fast a quench leaves more disorder than a real glass has, and the composition may really crystallise or unmix.", "cell": "Number 5 of 6. One cell's values scatter about the glass's.", "atoms_in_the_cell": {"Al": 15, "In": 3, "O": 63, "Sn": 18}, "structure": {"method": "A learned potential's quench, last relaxed in r²SCAN+rVV10 by our DFT code.", "cubic_cell_side_angstrom": 10.529, "positions_angstrom": {"Al": [[0.83, 1.84, 8.2], [3.71, 7.78, 8.98], [0.33, 7.48, 1.07], [3.38, 2.68, 9.86], [0.3, 5.91, 9.17], [5.54, 8.53, 7.08], [5.58, 3.33, 7.29], [3.51, 4.01, 4.37], [2.45, 4.03, 7.56], [5.0, 10.35, 9.83], [2.12, 10.04, 9.61], [8.56, 7.89, 3.3], [4.38, 6.09, 6.02], [3.65, 8.99, 1.49], [5.54, 7.12, 3.39]], "In": [[3.74, 1.64, 2.53], [9.21, 9.49, 5.66], [1.27, 4.01, 1.52]], "O": [[0.53, 8.58, 6.08], [4.88, 2.26, 6.05], [7.07, 7.49, 7.56], [4.05, 3.44, 8.26], [0.98, 5.83, 0.41], [1.69, 0.73, 7.01], [7.33, 0.34, 4.28], [5.85, 4.96, 6.45], [4.81, 0.13, 3.64], [2.6, 7.28, 5.48], [4.31, 9.66, 6.19], [8.17, 0.46, 1.82], [2.68, 10.39, 1.93], [4.86, 3.28, 3.47], [2.69, 2.42, 4.22], [9.81, 0.89, 5.26], [9.62, 9.33, 3.49], [9.78, 6.65, 7.73], [9.61, 4.58, 9.48], [1.4, 7.83, 2.5], [9.62, 1.93, 7.84], [1.76, 10.41, 4.52], [6.71, 10.07, 6.81], [2.87, 8.65, 10.5], [9.82, 4.38, 2.06], [5.09, 8.97, 8.81], [4.11, 6.41, 10.02], [0.04, 1.12, 2.09], [5.21, 9.63, 0.93], [6.75, 4.03, 8.96], [6.11, 1.03, 9.25], [2.64, 2.63, 1.02], [5.82, 1.6, 1.64], [7.34, 4.11, 1.07], [1.6, 5.66, 7.96], [8.74, 4.7, 6.22], [4.88, 3.57, 0.16], [7.93, 3.07, 3.71], [3.19, 4.68, 6.02], [9.15, 9.63, 7.7], [4.03, 7.89, 2.8], [1.78, 3.09, 9.11], [6.87, 8.32, 2.9], [1.08, 3.16, 6.76], [5.78, 7.42, 5.3], [0.23, 9.27, 0.91], [9.96, 7.29, 10.03], [0.01, 2.89, 4.0], [7.45, 6.53, 10.19], [7.2, 2.34, 7.2], [7.61, 5.6, 3.91], [2.39, 4.8, 3.08], [9.33, 6.99, 1.99], [2.34, 8.86, 8.23], [4.42, 5.77, 4.2], [5.77, 5.89, 1.98], [0.35, 5.83, 4.61], [8.48, 1.86, 10.03], [0.67, 0.56, 9.56], [4.32, 7.15, 7.41], [8.61, 7.57, 5.07], [8.13, 9.7, 9.93], [3.48, 0.76, 9.72]], "Sn": [[0.73, 6.65, 6.36], [7.87, 0.62, 8.2], [9.0, 1.38, 3.49], [8.84, 5.48, 0.68], [8.52, 8.0, 8.84], [1.16, 1.79, 5.29], [0.93, 9.88, 2.76], [9.6, 0.32, 0.35], [6.41, 10.3, 2.45], [6.44, 4.2, 2.92], [8.59, 3.63, 7.96], [6.62, 2.48, 0.03], [2.57, 6.68, 3.58], [2.33, 9.45, 6.29], [5.6, 0.59, 5.45], [5.7, 5.45, 10.42], [7.36, 6.25, 5.97], [9.43, 4.5, 4.16]]}}, "density": {"method": "The volume that VASP's r²SCAN+rVV10 gave after the learned potential's quench.", "known_error": "It was 4% from the measured density (root mean square) in 45 oxide glasses and dense films.", "g_per_cm3": 5.54}, "thermal_conductivity": {"method": "Calculated by the harmonic theory of Allen and Feldman, in r²SCAN+rVV10 without spin, by our plane-wave PAW DFT code. That relaxed the cell's atoms again at its volume, to 0.003 eV/Å, and found its force constants by perturbation theory, at 500 eV and Γ. They were interpolated to 4×4×4 wavevectors, with the long-ranged forces of the Born charges. A mode's diffusivity sums its couplings to the others by the heat flux, and we gave that sum's delta function a Gaussian's standard deviation of 1.3 meV, which is four spacings of the lower half of the modes. The modes have Bose–Einstein statistics, and the structure is frozen at every temperature. Anharmonicity, the long free paths of sound waves, any electrons' heat and a film's interfaces are left out.", "known_error": "It usually reads low, and it failed its check on films. For about 55 bulk oxide glasses at room temperature, it gave a median 0.8 of the measured value, and 0.65 to 1.1 for eight in ten. About a quarter of those were measured as diffusivities, which we multiplied by our own heat capacities. For 19 oxide and nitride films the median was 0.8 too, but that range was 0.5 to 1.6, and it predicted the changes between one laboratory's films no better than assuming none. In–Zn and In–Ga–Zn oxides read 0.45 to 0.75, and no oxide of Hf or Zr could be checked. Other temperatures are nearly unchecked, and the cold values can be much lower still, as Si₃N₄'s was at 100 K.", "at_300_k_w_per_m_k": 0.879, "along_x_y_and_z_at_300_k_w_per_m_k": [0.868, 0.869, 0.9], "by_temperature_w_per_m_k": {"100 K": 0.397, "150 K": 0.574, "200 K": 0.708, "250 K": 0.807, "300 K": 0.879, "400 K": 0.971, "500 K": 1.02, "600 K": 1.05}}, "dielectric_response": {"method": "Perturbation theory in r²SCAN+rVV10 by our DFT code, on a shifted 2×2×2 mesh, with the ions' part from the harmonic modes at Γ. One soft mode can dominate that part in a cell.", "known_error": "These weren't themselves checked against measurements. In 356 oxide cells both constants were a median 2% above those of a method in VASP, whose static constant erred by about 25% against measured oxides. That one was 1.6 to 1.8 times too high for five of nine films with much La or Zr, and only 0.4 to 0.6 of the four highest measured constants, those of Nb₂O₅, SrTa₂O₆, LaLuO₃ and a bismuth borate.", "electronic_dielectric_constant": 3.76, "static_dielectric_constant": 12.3, "mean_born_charges_e": {"Al": 2.97, "In": 3.34, "O": -2.0, "Sn": 3.98}}, "run_times": ["r²SCAN+rVV10 relaxation, perturbation theory with a field and Allen–Feldman sums in our DFT code (99 atoms): 516 s on 16 vCPUs (AMD EPYC)."]}